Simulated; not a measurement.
{"material": "Ni₃Si on InGaAs₂(001)", "family": "metallic compounds on III–V and II–VI semiconductors", "design": {"semiconductor": "InGaAs2", "face": "(001)", "contact": "Ni3Si"}, "name": "Ni₃Si on InGaAs₂(001)", "semiconductor": "InGaAs2", "semiconductor_face": "(001)", "contact": "Ni3Si", "contact_structure": "Cu₃Au type", "contact_space_group": "Pm-3m", "spin": "none, so any magnetic order is left out", "terminating_element": null, "segregated_element": null, "method": "Periodic cells of alternating semiconductor and contact, each with two interfaces and its own orientation of the contact, which takes the strain. The learned potential PET-MAD chose each cell's endings and arrangement. Our DFT code then relaxed all but the semiconductor's middle in r²SCAN (PAW, 480 eV). A barrier joins r²SCAN's Fermi level to the bulk's HSE06 band edges through the electrostatic potential in that middle, with spin–orbit coupling in the valence edge. It and the interface energy are means of the cell's two interfaces. The interface energy is against the bulk semiconductor and the strained contact, whose strain energy is the learned potential's, at the chemical potentials given, which are in the middle of any range that is left free, and against the pure element for any added atoms. That with no reservoir has each cell at the potentials that favour it least, of those that the two crystals allow with the difference between the two mixed elements held as given. A relaxation has settled once its forces are under 0.12 eV/Å and the next step promises under 0.03 eV, or once they are under 0.35 eV/Å and two steps have gained under 0.03 eV.", "check_against_measurements": {"summary": "This method failed its comparison with measurements on such contacts. Against 47 published barriers of cleanly laid contacts on III–V crystals, nearly all pure metals and two on an antimony-covered face, it was 0.30 eV off (root mean square), and 0.19 eV too low on average. The difference between two contacts on one crystal was 0.22 eV off, which is worse than the 0.17 eV of predicting none, though the difference between two semiconductors under one metal did beat that. These compounds, the ordered alloys and interface energies are unchecked. So these values are this method's, and aren't known to be a real contact's.", "properties": {}}, "notes": ["arsenic's chemical potential is against its layers as r²SCAN relaxed them, which lie much further apart than in grey arsenic", "every interface is clean and at 0 K; the search lets the outer 3 to 4 Å of each crystal mix, which for a reactive metal can take up most or all of the contact, as that may be only 11 Å thick", "the search is short and can miss the lowest arrangement, and the barriers have no image lowering or band bending", "the k-mesh is shifted to leave out the zone's centre, so states at a band's very edge aren't sampled; a negative barrier means that the Fermi level lies in the band, and its size is rough", "VASP supplied the band edges' small steps from the k-mesh to the true extrema, and the spin–orbit shift", "the two mixed elements' chemical potentials differ as the energies of formation of InAs and GaAs do, or as nearly as the contact allows", "InGaAs₂ is an ordered crystal, which stands for the alloy with equal parts"], "caution": "Some of these results are doubtful; see the notes after them.", "electron_barrier_eV": 0.05, "hole_barrier_eV": 0.47, "hse06_band_gap_eV": 0.52, "interface_energy_J_per_m2": 1.37, "interface_energy_with_no_reservoir_J_per_m2": 1.48, "values_are": "means over the cells", "cells_without_a_result": 0, "barrier_standard_error_eV": 0.08, "barrier_standard_error_is": "from the 0.14 eV by which such a contact's cells usually scatter", "chemical_potentials_against_the_elements_eV": {"In": -0.36, "Ga": -0.49, "As": -0.36, "Ni": -0.29, "Si": -0.87}, "cells": [{"contact_face": "(111)", "contact_strains_percent": [1.7, -2.1], "area_angstrom2": 103.5, "formula": "As47Ga23In24Ni105Si35", "electron_barrier_eV": 0.05, "hole_barrier_eV": 0.47, "interface_energy_J_per_m2": 1.28, "rough_electron_barriers_at_the_semiconductors_upper_and_lower_faces_from_the_field_in_its_middle_eV": [-0.02, 0.12], "k_mesh": [4, 2, 1], "largest_force_eV_per_angstrom": 0.059, "relaxation_settled": true, "thickest_mixed_layer_angstrom": 0.0, "contact_atoms": 140, "contact_atoms_over_3.6_angstrom_from_the_semiconductors": 100, "structure_from_the_learned_potential": {"lattice_angstrom": [[-8.308, 0.0, 0.0], [-4.154, -12.462, 0.0], [-2.062, -3.366, 36.971]], "species": ["Si", "Ni", "Ni", "Si", "Ni", "Si", "Si", "Ni", "Si", "Ni", "Ni", "Ni", "Ni", "Ni", "Ni", "Ni", "Ni", "Ni", "Ni", "Ni", "Si", "Si", "Si", "Si", "Si", "Ni", "Ni", "Ni", "Ni", "Ni", "Ni", "Ni", "Ni", "Ni", "Ni", "Ni", "Ni", "Ni", "Ni", "Ni", "As", "As", "As", "As", "As", "In", "In", "In", "In", "In", "As", "As", "As", "As", "As", "In", "Ga", "Ga", "Ga", "Ga", "Ga", "Ga", "As", "As", "As", "As", "As", "As", "As", "In", "In", "In", "In", "In", "In", "As", "As", "As", "As", "As", "As", "Ga", "Ga", "Ga", "Ga", "Ga", "Ga", "As", "As", "As", "As", "As", "As", "In", "In", "In", "In", "In", "In", "As", "As", "As", "As", "As", "As", "Ga", "Ga", "Ga", "Ga", "Ga", "Ga", "As", "As", "As", "As", "As", "As", "In", "In", "In", "In", "In", "In", "As", "As", "As", "As", "Ga", "Ga", "As", "Ga", "Ga", "Ga", "As", "Ni", "Ni", "Ni", "Ni", "Ni", "Ni", "Ni", "Ni", "Ni", "Ni", "Ni", "Ni", "Ni", "Ni", "Ni", "Si", "Si", "Si", "Si", "Si", "Ni", "Ni", "Ni", "Ni", "Ni", "Ni", "Ni", "Ni", "Ni", "Ni", "Ni", "Si", "Si", "Ni", "Ni", "Si", "Ni", "Ni", "Si", "Si", "Ni", "Ni", "Ni", "Ni", "Ni", "Ni", "Ni", "Ni", "Ni", "Ni", "Si", "Si", "Si", "Si", "Si", "Ni", "Ni", "Ni", "Ni", "Ni", "Ni", "Ni", "Ni", "Ni", "Ni", "Ni", "Ni", "Ni", "Ni", "Ni", "Si", "Si", "Si", "Si", "Si", "Ni", "Ni", "Ni", "Ni", "Ni", "Ni", "Ni", "Ni", "Ni", "Ni", "Ni", "Ni", "Ni", "Ni", "Ni", "Si", "Si", "Si", "Si", "Si", "Ni", "Ni", "Ni", "Ni", "Ni"], "cartesian_positions_angstrom": [[-1.449, -3.996, -15.164], [-7.633, -5.235, -15.239], [-7.634, -2.751, -15.227], [-5.597, -11.483, -15.15], [-3.505, -10.234, -15.188], [-9.759, -8.972, -15.168], [-5.582, -6.485, -15.134], [-3.495, -7.723, -15.186], [-5.595, -1.492, -15.106], [-9.748, -6.484, -15.204], [-7.655, -0.243, -15.178], [-5.593, -8.993, -15.135], [-3.492, -2.755, -15.174], [-3.498, -5.248, -15.177], [-9.756, -11.488, -15.157], [-3.502, -0.287, -15.221], [-7.652, -10.245, -15.206], [-1.437, -1.523, -15.192], [-5.583, -3.987, -15.137], [-7.634, -7.741, -15.236], [-8.342, -6.48, -13.384], [-8.337, -1.493, -13.348], [-4.18, -8.928, -13.287], [-8.364, -11.554, -13.318], [-4.188, -3.996, -13.25], [-8.354, -3.998, -13.254], [-10.429, -10.199, -13.114], [-4.215, -6.474, -13.149], [-4.202, -11.446, -13.148], [-6.345, -10.266, -13.049], [-4.23, -1.528, -13.161], [-10.433, -7.686, -13.073], [-6.295, -2.716, -13.045], [-2.13, -2.746, -13.065], [-2.126, -5.266, -13.093], [-6.276, -5.244, -13.068], [-6.278, -0.245, -12.996], [-6.272, -7.705, -13.059], [-2.149, -0.322, -13.147], [-8.365, -8.954, -13.253], [-1.336, -4.049, -11.291], [-7.065, -3.989, -11.249], [-9.655, -8.95, -11.262], [-5.605, -11.654, -11.326], [-7.062, -8.923, -11.276], [-11.084, -11.273, -10.786], [-6.087, -1.539, -10.547], [-6.086, -6.424, -10.585], [-2.165, -1.668, -10.412], [-10.413, -6.489, -10.442], [-8.273, -1.926, -8.794], [-8.794, -10.475, -8.474], [-8.25, -6.312, -8.8], [-4.146, -6.25, -8.805], [-4.182, -1.988, -8.761], [-6.351, -10.369, -9.066], [-8.352, -8.291, -7.293], [-8.297, -4.136, -7.463], [-4.093, -8.192, -7.241], [-4.148, -4.128, -7.395], [-4.196, -0.044, -7.192], [0.026, -0.052, -7.22], [-12.18, -10.356, -8.462], [-10.366, -8.267, -5.872], [-2.057, -4.149, -6.011], [-6.225, -8.308, -5.948], [-6.236, -4.15, -6.007], [-6.249, -0.035, -5.844], [-2.076, -0.011, -5.901], [-10.385, -10.385, -4.323], [-2.077, -6.231, -4.323], [-6.231, -10.385, -4.323], [-6.231, -6.231, -4.323], [-6.231, -2.077, -4.323], [-2.077, -2.077, -4.323], [-8.308, -10.385, -2.726], [-8.308, -6.231, -2.726], [-4.154, -10.385, -2.726], [-4.154, -6.231, -2.726], [-4.154, -2.077, -2.726], [-8.308, -2.077, -2.726], [-8.308, -8.308, -1.363], [-8.308, -4.154, -1.363], [-4.154, -8.308, -1.363], [-4.154, -4.154, -1.363], [-4.154, 0.0, -1.363], [0.0, 0.0, -1.363], [-10.385, -8.308, 0.0], [-2.077, -4.154, 0.0], [-6.231, -8.308, 0.0], [-6.231, -4.154, 0.0], [-6.231, 0.0, 0.0], [-2.077, 0.0, 0.0], [-10.385, -10.385, 1.597], [-2.077, -6.231, 1.597], [-6.231, -10.385, 1.597], [-6.231, -6.231, 1.597], [-6.231, -2.077, 1.597], [-2.077, -2.077, 1.597], [-8.308, -10.385, 3.195], [-8.308, -6.231, 3.195], [-4.154, -10.385, 3.195], [-4.154, -6.231, 3.195], [-4.154, -2.077, 3.195], [-8.308, -2.077, 3.195], [-8.308, -8.308, 4.557], [-8.308, -4.154, 4.557], [-4.154, -8.308, 4.557], [-4.154, -4.154, 4.557], [-4.154, 0.0, 4.557], [0.0, 0.0, 4.557], [-10.353, -8.308, 5.893], [-2.088, -4.179, 6.024], [-6.242, -8.192, 5.946], [-6.24, -4.082, 5.902], [-6.178, -0.05, 5.955], [-2.14, -0.1, 5.937], [-6.609, -10.365, 7.312], [-9.789, -10.352, 7.463], [-2.149, -6.32, 7.606], [-6.334, -6.081, 7.559], [-2.182, -2.127, 7.684], [-6.272, -2.105, 7.692], [-4.022, -10.859, 8.012], [-4.179, -2.497, 9.451], [-8.494, -2.374, 9.464], [-3.776, -7.264, 9.678], [-7.686, -5.004, 9.7], [-4.999, -4.958, 9.741], [-8.998, -7.391, 9.762], [-7.822, -9.817, 9.697], [-11.911, -12.341, 9.804], [-4.935, -9.633, 9.841], [-9.227, -12.252, 9.819], [-10.553, -7.384, 11.531], [-4.276, -1.184, 11.521], [-8.425, -3.614, 11.552], [-4.26, -3.625, 11.655], [-8.454, -1.151, 11.636], [-8.421, -11.116, 11.688], [-8.454, -6.132, 11.69], [-4.287, -6.129, 11.713], [-6.393, -9.808, 11.701], [-2.187, -2.394, 11.764], [-10.528, -12.329, 11.763], [-8.487, -8.624, 11.748], [-4.324, -11.079, 11.787], [-6.368, -4.876, 11.762], [-4.299, -8.596, 11.835], [-6.352, -12.354, 11.866], [-2.212, -4.837, 11.864], [-10.548, -9.87, 11.935], [-6.375, -7.348, 11.95], [-6.37, -2.396, 11.938], [-9.119, -4.834, 13.715], [-2.937, -1.122, 13.734], [-2.86, -6.13, 13.732], [-4.969, -2.37, 13.742], [-7.024, -11.086, 13.757], [-2.86, -8.575, 13.787], [-4.968, -12.392, 13.77], [-7.066, -1.129, 13.772], [-2.924, -3.617, 13.775], [-7.074, -3.626, 13.777], [-9.108, -9.889, 13.789], [-0.824, -2.38, 13.707], [-4.959, -4.864, 13.723], [-7.055, -8.614, 13.799], [-7.08, -6.101, 13.809], [-9.118, -12.349, 13.729], [-4.954, -7.325, 13.825], [-11.217, -11.118, 13.825], [-9.118, -7.36, 13.735], [-4.968, -9.838, 13.776], [-9.776, -6.111, 15.745], [-5.636, -3.623, 15.759], [-1.504, -1.146, 15.761], [-9.799, -11.103, 15.797], [-5.644, -8.61, 15.791], [-7.715, -7.367, 15.793], [-3.564, -4.89, 15.756], [-7.722, -2.373, 15.774], [-7.72, -12.341, 15.756], [-3.562, -9.837, 15.784], [-7.711, -9.863, 15.802], [-3.554, -7.353, 15.799], [-7.72, -4.859, 15.803], [-3.563, -2.377, 15.783], [-11.876, -12.355, 15.805], [-9.781, -8.609, 15.777], [-5.655, -6.106, 15.797], [-1.488, -3.625, 15.756], [-5.637, -1.131, 15.76], [-5.63, -11.107, 15.77], [-8.384, -8.608, 17.782], [-4.237, -6.114, 17.779], [-8.394, -3.618, 17.773], [-4.231, -1.136, 17.764], [-4.233, -11.101, 17.776], [-6.311, -9.86, 17.797], [-10.464, -7.354, 17.766], [-6.314, -4.859, 17.793], [-2.16, -2.379, 17.781], [-10.466, -12.362, 17.785], [-6.314, -12.349, 17.779], [-10.463, -9.853, 17.778], [-6.315, -7.357, 17.797], [-2.156, -4.867, 17.769], [-6.314, -2.378, 17.773], [-8.38, -11.113, 17.779], [-4.238, -8.604, 17.784], [-8.389, -6.11, 17.78], [-4.229, -3.629, 17.764], [-8.398, -1.13, 17.776], [-7.003, -11.102, 19.812], [-2.834, -8.604, 19.772], [-7.0, -6.108, 19.812], [-2.842, -3.62, 19.792], [-7.006, -1.134, 19.796], [-4.923, -12.344, 19.776], [-9.07, -9.86, 19.753], [-4.916, -7.361, 19.784], [-9.072, -4.853, 19.772], [-4.922, -2.384, 19.757], [-0.762, -2.371, 19.765], [-9.063, -12.359, 19.758], [-4.914, -9.85, 19.765], [-9.054, -7.356, 19.75], [-4.911, -4.876, 19.758], [-2.85, -1.132, 19.797], [-11.149, -11.105, 19.778], [-7.0, -8.609, 19.812], [-2.833, -6.118, 19.774], [-7.006, -3.62, 19.794]]}, "structure_relaxed_in_r2scan": {"lattice_angstrom": [[-8.308, 0.0, 0.0], [-4.154, -12.462, 0.0], [-2.04, -3.373, 36.977]], "species": ["Si", "Ni", "Ni", "Si", "Ni", "Si", "Si", "Ni", "Si", "Ni", "Ni", "Ni", "Ni", "Ni", "Ni", "Ni", "Ni", "Ni", "Ni", "Ni", "Si", "Si", "Si", "Si", "Si", "Ni", "Ni", "Ni", "Ni", "Ni", "Ni", "Ni", "Ni", "Ni", "Ni", "Ni", "Ni", "Ni", "Ni", "Ni", "As", "As", "As", "As", "As", "In", "In", "In", "In", "In", "As", "As", "As", "As", "As", "In", "Ga", "Ga", "Ga", "Ga", "Ga", "Ga", "As", "As", "As", "As", "As", "As", "As", "In", "In", "In", "In", "In", "In", "As", "As", "As", "As", "As", "As", "Ga", "Ga", "Ga", "Ga", "Ga", "Ga", "As", "As", "As", "As", "As", "As", "In", "In", "In", "In", "In", "In", "As", "As", "As", "As", "As", "As", "Ga", "Ga", "Ga", "Ga", "Ga", "Ga", "As", "As", "As", "As", "As", "As", "In", "In", "In", "In", "In", "In", "As", "As", "As", "As", "Ga", "Ga", "As", "Ga", "Ga", "Ga", "As", "Ni", "Ni", "Ni", "Ni", "Ni", "Ni", "Ni", "Ni", "Ni", "Ni", "Ni", "Ni", "Ni", "Ni", "Ni", "Si", "Si", "Si", "Si", "Si", "Ni", "Ni", "Ni", "Ni", "Ni", "Ni", "Ni", "Ni", "Ni", "Ni", "Ni", "Si", "Si", "Ni", "Ni", "Si", "Ni", "Ni", "Si", "Si", "Ni", "Ni", "Ni", "Ni", "Ni", "Ni", "Ni", "Ni", "Ni", "Ni", "Si", "Si", "Si", "Si", "Si", "Ni", "Ni", "Ni", "Ni", "Ni", "Ni", "Ni", "Ni", "Ni", "Ni", "Ni", "Ni", "Ni", "Ni", "Ni", "Si", "Si", "Si", "Si", "Si", "Ni", "Ni", "Ni", "Ni", "Ni", "Ni", "Ni", "Ni", "Ni", "Ni", "Ni", "Ni", "Ni", "Ni", "Ni", "Si", "Si", "Si", "Si", "Si", "Ni", "Ni", "Ni", "Ni", "Ni"], "cartesian_positions_angstrom": [[-1.456, -3.993, -15.17], [-7.63, -5.228, -15.249], [-7.626, -2.747, -15.243], [-5.612, -11.479, -15.168], [-3.504, -10.23, -15.212], [-9.761, -8.967, -15.175], [-5.596, -6.493, -15.128], [-3.506, -7.709, -15.196], [-5.601, -1.491, -15.109], [-9.757, -6.478, -15.206], [-7.654, -0.24, -15.184], [-5.597, -8.999, -15.138], [-3.503, -2.746, -15.181], [-3.507, -5.25, -15.184], [-9.762, -11.485, -15.146], [-3.505, -0.29, -15.228], [-7.651, -10.243, -15.218], [-1.445, -1.528, -15.199], [-5.588, -3.985, -15.119], [-7.631, -7.746, -15.239], [-8.341, -6.481, -13.417], [-8.335, -1.505, -13.383], [-4.184, -8.926, -13.321], [-8.367, -11.552, -13.34], [-4.191, -3.994, -13.272], [-8.38, -3.99, -13.269], [-10.452, -10.182, -13.122], [-4.223, -6.471, -13.138], [-4.221, -11.429, -13.189], [-6.361, -10.274, -13.025], [-4.237, -1.51, -13.148], [-10.443, -7.681, -13.084], [-6.309, -2.724, -13.038], [-2.15, -2.744, -13.069], [-2.137, -5.255, -13.093], [-6.293, -5.232, -13.079], [-6.298, -0.214, -12.984], [-6.279, -7.74, -13.058], [-2.136, -0.317, -13.162], [-8.389, -8.96, -13.252], [-1.349, -4.039, -11.281], [-7.09, -4.005, -11.211], [-9.673, -8.926, -11.26], [-5.585, -11.654, -11.326], [-7.073, -8.925, -11.235], [-11.099, -11.241, -10.775], [-6.002, -1.542, -10.632], [-6.017, -6.432, -10.645], [-2.188, -1.651, -10.399], [-10.41, -6.472, -10.412], [-8.239, -1.91, -8.847], [-8.807, -10.507, -8.484], [-8.215, -6.323, -8.831], [-4.147, -6.248, -8.776], [-4.195, -1.99, -8.728], [-6.349, -10.368, -9.074], [-8.356, -8.299, -7.318], [-8.276, -4.133, -7.501], [-4.092, -8.194, -7.228], [-4.145, -4.129, -7.385], [-4.199, -0.038, -7.175], [0.032, -0.056, -7.234], [-12.171, -10.35, -8.452], [-10.36, -8.269, -5.868], [-2.043, -4.147, -6.016], [-6.234, -8.312, -5.945], [-6.234, -4.149, -6.0], [-6.255, -0.034, -5.832], [-2.072, -0.014, -5.898], [-10.385, -10.385, -4.323], [-2.077, -6.231, -4.323], [-6.231, -10.385, -4.323], [-6.231, -6.231, -4.323], [-6.231, -2.077, -4.323], [-2.077, -2.077, -4.323], [-8.308, -10.385, -2.726], [-8.308, -6.231, -2.726], [-4.154, -10.385, -2.726], [-4.154, -6.231, -2.726], [-4.154, -2.077, -2.726], [-8.308, -2.077, -2.726], [-8.308, -8.308, -1.363], [-8.308, -4.154, -1.363], [-4.154, -8.308, -1.363], [-4.154, -4.154, -1.363], [-4.154, 0.0, -1.363], [0.0, 0.0, -1.363], [-10.385, -8.308, 0.0], [-2.077, -4.154, 0.0], [-6.231, -8.308, 0.0], [-6.231, -4.154, 0.0], [-6.231, 0.0, 0.0], [-2.077, 0.0, 0.0], [-10.385, -10.385, 1.597], [-2.077, -6.231, 1.597], [-6.231, -10.385, 1.597], [-6.231, -6.231, 1.597], [-6.231, -2.077, 1.597], [-2.077, -2.077, 1.597], [-8.308, -10.385, 3.195], [-8.308, -6.231, 3.195], [-4.154, -10.385, 3.195], [-4.154, -6.231, 3.195], [-4.154, -2.077, 3.195], [-8.308, -2.077, 3.195], [-8.308, -8.308, 4.557], [-8.308, -4.154, 4.557], [-4.154, -8.308, 4.557], [-4.154, -4.154, 4.557], [-4.154, 0.0, 4.557], [0.0, 0.0, 4.557], [-10.35, -8.311, 5.872], [-2.084, -4.186, 6.002], [-6.24, -8.164, 5.941], [-6.236, -4.024, 5.883], [-6.17, -0.025, 5.955], [-2.138, -0.087, 5.939], [-6.602, -10.337, 7.337], [-9.768, -10.32, 7.502], [-2.144, -6.332, 7.588], [-6.374, -6.018, 7.528], [-2.186, -2.134, 7.665], [-6.251, -2.071, 7.715], [-4.011, -10.841, 7.986], [-4.167, -2.523, 9.417], [-8.514, -2.386, 9.465], [-3.774, -7.272, 9.63], [-7.716, -5.041, 9.679], [-5.003, -4.969, 9.757], [-9.021, -7.446, 9.79], [-7.811, -9.828, 9.688], [-11.895, -12.317, 9.782], [-4.966, -9.678, 9.856], [-9.228, -12.238, 9.809], [-10.569, -7.428, 11.508], [-4.287, -1.194, 11.488], [-8.45, -3.632, 11.55], [-4.262, -3.633, 11.667], [-8.445, -1.155, 11.614], [-8.424, -11.113, 11.687], [-8.466, -6.15, 11.704], [-4.281, -6.142, 11.71], [-6.399, -9.812, 11.729], [-2.195, -2.385, 11.758], [-10.518, -12.322, 11.774], [-8.485, -8.627, 11.792], [-4.331, -11.092, 11.775], [-6.384, -4.877, 11.758], [-4.32, -8.599, 11.835], [-6.369, -12.363, 11.895], [-2.232, -4.838, 11.905], [-10.562, -9.871, 11.965], [-6.378, -7.344, 12.002], [-6.369, -2.408, 11.955], [-9.121, -4.835, 13.72], [-2.942, -1.135, 13.745], [-2.859, -6.145, 13.742], [-4.97, -2.365, 13.756], [-7.039, -11.096, 13.768], [-2.866, -8.577, 13.796], [-4.975, -12.4, 13.769], [-7.074, -1.129, 13.769], [-2.923, -3.607, 13.791], [-7.079, -3.631, 13.784], [-9.119, -9.908, 13.803], [-0.827, -2.38, 13.713], [-4.957, -4.873, 13.693], [-7.06, -8.629, 13.827], [-7.083, -6.095, 13.827], [-9.124, -12.355, 13.732], [-4.952, -7.334, 13.84], [-11.24, -11.121, 13.835], [-9.117, -7.367, 13.747], [-4.977, -9.841, 13.774], [-9.771, -6.111, 15.743], [-5.638, -3.629, 15.755], [-1.505, -1.151, 15.76], [-9.803, -11.111, 15.801], [-5.644, -8.615, 15.8], [-7.716, -7.367, 15.802], [-3.564, -4.892, 15.755], [-7.724, -2.37, 15.771], [-7.722, -12.343, 15.758], [-3.565, -9.838, 15.785], [-7.718, -9.87, 15.821], [-3.558, -7.356, 15.813], [-7.717, -4.861, 15.82], [-3.567, -2.382, 15.798], [-11.879, -12.358, 15.817], [-9.777, -8.611, 15.773], [-5.653, -6.104, 15.797], [-1.48, -3.628, 15.754], [-5.643, -1.128, 15.759], [-5.63, -11.107, 15.762], [-8.379, -8.612, 17.79], [-4.233, -6.117, 17.78], [-8.385, -3.616, 17.773], [-4.227, -1.141, 17.761], [-4.23, -11.104, 17.775], [-6.31, -9.865, 17.807], [-10.459, -7.358, 17.764], [-6.312, -4.862, 17.806], [-2.157, -2.387, 17.785], [-10.464, -12.369, 17.796], [-6.312, -12.35, 17.778], [-10.464, -9.859, 17.776], [-6.311, -7.358, 17.8], [-2.158, -4.869, 17.766], [-6.314, -2.383, 17.773], [-8.377, -11.119, 17.784], [-4.233, -8.608, 17.788], [-8.386, -6.11, 17.786], [-4.228, -3.635, 17.766], [-8.398, -1.132, 17.778], [-7.005, -11.101, 19.826], [-2.831, -8.6, 19.781], [-7.009, -6.111, 19.832], [-2.841, -3.618, 19.805], [-7.01, -1.136, 19.811], [-4.923, -12.342, 19.774], [-9.073, -9.865, 19.753], [-4.917, -7.362, 19.786], [-9.074, -4.849, 19.766], [-4.92, -2.384, 19.753], [-0.757, -2.375, 19.756], [-9.063, -12.365, 19.751], [-4.912, -9.85, 19.756], [-9.056, -7.363, 19.74], [-4.909, -4.883, 19.752], [-2.848, -1.133, 19.799], [-11.149, -11.109, 19.789], [-7.006, -8.61, 19.831], [-2.828, -6.123, 19.778], [-7.006, -3.624, 19.811]]}}, {"contact_face": "(110)", "contact_strains_percent": [3.8, -2.1], "area_angstrom2": 103.5, "formula": "As48Ga24In24Ni110Si36", "electron_barrier_eV": 0.03, "hole_barrier_eV": 0.49, "interface_energy_J_per_m2": 1.3, "depth_of_the_deepest_atom_whose_bonding_differs_from_the_bulks_angstrom": 4.3, "k_mesh": [4, 2, 1], "largest_force_eV_per_angstrom": 0.072, "relaxation_settled": true, "thickest_mixed_layer_angstrom": 0.0, "contact_atoms": 146, "contact_atoms_over_3.6_angstrom_from_the_semiconductors": 96, "structure_from_the_learned_potential": {"lattice_angstrom": [[4.154, 4.154, 0.0], [-12.462, 12.462, 0.0], [4.754, -3.835, 38.128]], "species": ["Ni", "Ni", "Ni", "Ni", "Ni", "Si", "Si", "Ni", "Si", "Si", "Si", "Si", "Ni", "Ni", "Ni", "Ni", "Ni", "Ni", "Ni", "Ni", "Ni", "Ni", "Ni", "Ni", "Si", "Si", "Si", "Si", "Si", "Si", "Ni", "Ni", "Ni", "Ni", "Ni", "Ni", "Ni", "Ni", "As", "As", "As", "As", "As", "As", "In", "In", "In", "In", "In", "In", "As", "As", "As", "As", "As", "As", "Ga", "Ga", "Ga", "Ga", "Ga", "Ga", "As", "As", "As", "As", "As", "As", "In", "In", "In", "In", "In", "In", "As", "As", "As", "As", "As", "As", "Ga", "Ga", "Ga", "Ga", "Ga", "Ga", "As", "As", "As", "As", "As", "As", "In", "In", "In", "In", "In", "In", "As", "As", "As", "As", "As", "As", "Ga", "Ga", "Ga", "Ga", "Ga", "Ga", "As", "As", "As", "As", "As", "As", "In", "In", "In", "In", "In", "In", "As", "As", "As", "As", "As", "Ga", "Ga", "Ga", "Ga", "As", "Ga", "Ga", "Ni", "Ni", "Ni", "Ni", "Ni", "Ni", "Ni", "Ni", "Ni", "Ni", "Ni", "Ni", "Si", "Si", "Ni", "Si", "Ni", "Si", "Si", "Si", "Ni", "Ni", "Ni", "Ni", "Ni", "Ni", "Ni", "Ni", "Ni", "Ni", "Ni", "Ni", "Ni", "Ni", "Ni", "Ni", "Ni", "Ni", "Ni", "Ni", "Ni", "Ni", "Si", "Si", "Si", "Si", "Si", "Si", "Ni", "Ni", "Ni", "Ni", "Ni", "Ni", "Ni", "Ni", "Ni", "Ni", "Ni", "Ni", "Ni", "Ni", "Ni", "Ni", "Ni", "Ni", "Si", "Si", "Si", "Si", "Si", "Si", "Ni", "Ni", "Ni", "Ni", "Ni", "Ni", "Ni", "Ni", "Ni", "Ni", "Ni", "Ni", "Ni", "Ni", "Ni", "Ni", "Ni", "Ni", "Si", "Si", "Si", "Si", "Si", "Si", "Ni", "Ni", "Ni", "Ni", "Ni", "Ni", "Ni", "Ni", "Ni", "Ni", "Ni", "Ni"], "cartesian_positions_angstrom": [[-8.107, 10.213, -15.814], [-7.431, 15.089, -15.845], [-4.609, 9.533, -15.741], [-1.875, 4.0, -15.8], [1.56, 3.275, -15.813], [-11.28, 13.332, -15.795], [-7.762, 12.632, -15.765], [-1.189, 8.822, -15.716], [1.91, 5.714, -15.774], [-1.504, 6.408, -15.725], [-4.96, 7.11, -15.672], [-4.25, 11.947, -15.683], [-9.334, 14.079, -14.712], [-3.411, 5.614, -14.54], [-0.391, 2.376, -14.594], [-6.192, 11.12, -14.504], [-5.894, 13.482, -14.532], [0.075, 4.847, -14.501], [-2.663, 10.438, -14.452], [0.382, 7.305, -14.468], [-9.706, 11.711, -14.437], [3.403, 4.079, -14.414], [-6.429, 8.675, -14.332], [-3.124, 8.045, -14.26], [-8.11, 10.238, -13.569], [-7.445, 14.972, -13.557], [-4.608, 9.742, -13.459], [-1.848, 3.956, -13.507], [1.443, 3.228, -13.492], [-1.097, 8.769, -13.398], [-11.262, 13.374, -13.34], [-4.296, 12.08, -13.158], [-1.433, 6.329, -13.182], [-7.792, 12.599, -13.194], [1.948, 5.869, -13.108], [-4.967, 6.854, -12.924], [-9.356, 14.714, -12.353], [-3.331, 4.986, -12.136], [0.146, 4.919, -12.06], [3.535, 4.571, -12.015], [-6.53, 8.271, -11.943], [-9.701, 12.393, -11.973], [-2.999, 7.498, -11.907], [-6.05, 12.408, -11.758], [-2.392, 2.842, -10.663], [-1.852, 9.947, -10.602], [-6.173, 14.54, -10.184], [-6.18, 10.303, -10.16], [2.05, 2.254, -10.104], [-2.162, 5.745, -9.893], [-0.217, 2.187, -8.851], [-3.965, 10.299, -8.802], [0.064, 6.255, -8.663], [-8.27, 14.589, -8.592], [-8.259, 10.391, -8.586], [-4.324, 6.181, -8.547], [-8.25, 8.234, -7.341], [-8.263, 12.487, -7.225], [-4.221, 4.118, -7.212], [-4.171, 8.32, -7.301], [-0.011, 0.121, -7.34], [0.02, 4.145, -7.321], [-6.165, 12.45, -5.932], [-10.393, 12.491, -5.945], [-2.131, 8.288, -5.892], [-6.227, 8.312, -5.925], [2.085, 4.159, -5.942], [-2.072, 4.153, -5.934], [-6.231, 10.385, -4.323], [-10.385, 10.385, -4.323], [-2.077, 6.231, -4.323], [-6.231, 6.231, -4.323], [2.077, 2.077, -4.323], [-2.077, 2.077, -4.323], [-4.154, 10.385, -2.726], [-8.308, 10.385, -2.726], [0.0, 6.231, -2.726], [-4.154, 6.231, -2.726], [-8.308, 14.54, -2.726], [0.0, 2.077, -2.726], [-8.308, 8.308, -1.363], [-8.308, 12.462, -1.363], [-4.154, 4.154, -1.363], [-4.154, 8.308, -1.363], [0.0, 0.0, -1.363], [0.0, 4.154, -1.363], [-6.231, 12.462, 0.0], [-10.385, 12.462, 0.0], [-2.077, 8.308, 0.0], [-6.231, 8.308, 0.0], [2.077, 4.154, 0.0], [-2.077, 4.154, 0.0], [-6.231, 10.385, 1.597], [-10.385, 10.385, 1.597], [-2.077, 6.231, 1.597], [-6.231, 6.231, 1.597], [2.077, 2.077, 1.597], [-2.077, 2.077, 1.597], [-4.154, 10.385, 3.195], [-8.308, 10.385, 3.195], [0.0, 6.231, 3.195], [-4.154, 6.231, 3.195], [-8.308, 14.54, 3.195], [0.0, 2.077, 3.195], [-8.308, 8.308, 4.557], [-8.308, 12.462, 4.557], [-4.154, 4.154, 4.557], [-4.154, 8.308, 4.557], [0.0, 0.0, 4.557], [0.0, 4.154, 4.557], [-6.195, 12.375, 5.972], [-10.336, 12.459, 5.997], [-2.095, 8.242, 5.874], [-6.236, 8.291, 5.953], [2.103, 4.245, 5.957], [-2.137, 4.146, 5.929], [1.216, 6.289, 7.498], [-2.514, 10.308, 7.451], [-2.106, 6.214, 7.606], [-10.085, 14.619, 7.507], [-10.131, 10.317, 7.543], [-5.794, 10.283, 7.659], [-8.08, 10.048, 9.289], [-7.934, 14.693, 9.319], [-1.107, 8.566, 9.422], [-1.587, 3.428, 9.525], [0.864, 2.882, 9.546], [-3.876, 8.998, 9.502], [0.079, 5.799, 10.166], [-3.329, 6.269, 10.088], [-6.104, 11.813, 10.204], [-6.723, 7.222, 10.198], [-9.587, 12.665, 10.247], [-0.651, 0.774, 10.288], [-8.289, 8.669, 11.207], [-11.554, 11.73, 11.323], [-7.592, 13.476, 11.326], [1.544, 4.13, 11.396], [-1.788, 4.811, 11.401], [-5.389, 5.586, 11.398], [-1.388, 7.304, 11.398], [-4.836, 7.962, 11.371], [-8.124, 11.076, 11.371], [-4.426, 10.382, 11.398], [-2.165, 2.406, 11.49], [1.317, 1.698, 11.472], [-6.412, 9.552, 12.548], [-3.696, 3.975, 12.634], [-6.098, 11.922, 12.6], [-9.941, 10.206, 12.592], [-3.337, 6.36, 12.608], [-9.266, 15.043, 12.624], [-0.268, 3.254, 12.698], [-2.985, 8.801, 12.652], [0.08, 5.704, 12.71], [-9.603, 12.634, 12.667], [-0.63, 0.812, 12.711], [-6.776, 7.188, 12.699], [-8.38, 8.7, 13.752], [-7.666, 13.487, 13.794], [-11.506, 11.734, 13.808], [1.621, 4.119, 13.868], [-5.248, 5.534, 13.842], [-8.023, 11.086, 13.806], [-1.818, 4.821, 13.871], [-1.463, 7.263, 13.858], [-4.841, 7.957, 13.841], [-4.541, 10.401, 13.834], [1.293, 1.694, 13.886], [-2.154, 2.387, 13.91], [-9.251, 15.037, 15.053], [-9.932, 10.206, 15.031], [-0.256, 3.269, 15.115], [-2.988, 8.835, 15.082], [-3.707, 3.961, 15.082], [-6.46, 9.501, 15.0], [-9.586, 12.618, 15.059], [-6.11, 11.937, 15.026], [-0.6, 0.842, 15.105], [-3.345, 6.394, 15.064], [0.095, 5.692, 15.104], [-6.795, 7.096, 15.063], [-7.686, 13.489, 16.251], [-8.365, 8.642, 16.232], [1.315, 1.72, 16.309], [-1.445, 7.257, 16.302], [-2.156, 2.412, 16.332], [-4.903, 7.959, 16.28], [-8.02, 11.063, 16.239], [-4.573, 10.381, 16.25], [-11.501, 11.76, 16.264], [-1.806, 4.832, 16.32], [1.66, 4.136, 16.317], [-5.239, 5.532, 16.287], [-9.591, 12.614, 17.481], [-6.126, 11.941, 17.459], [-0.591, 0.849, 17.527], [-3.344, 6.397, 17.515], [0.106, 5.686, 17.539], [-6.815, 7.085, 17.479], [-9.935, 10.197, 17.47], [-6.476, 9.506, 17.461], [-9.241, 15.043, 17.506], [-3.691, 3.967, 17.534], [-0.237, 3.275, 17.546], [-2.998, 8.815, 17.502], [-8.029, 11.046, 18.667], [-4.579, 10.349, 18.659], [-11.497, 11.754, 18.716], [-1.793, 4.844, 18.78], [1.669, 4.152, 18.781], [-5.253, 5.516, 18.716], [-8.386, 8.624, 18.704], [-4.912, 7.936, 18.727], [-7.695, 13.482, 18.703], [-2.138, 2.421, 18.757], [1.317, 1.723, 18.734], [-1.428, 7.26, 18.738], [-9.944, 10.198, 19.905], [-6.488, 9.49, 19.912], [-9.243, 15.046, 19.955], [-3.682, 3.973, 19.997], [-0.228, 3.284, 19.988], [-3.006, 8.808, 19.937], [-6.133, 11.926, 19.883], [-6.812, 7.077, 19.887], [-9.593, 12.624, 19.902], [0.12, 5.699, 19.963], [-0.584, 0.852, 19.961], [-3.346, 6.395, 19.916], [-8.405, 8.684, 21.184], [-4.909, 7.992, 21.189], [-7.68, 13.498, 21.155], [-2.115, 2.377, 21.188], [1.312, 1.699, 21.164], [-1.433, 7.246, 21.17], [-4.58, 10.418, 21.048], [-5.262, 5.537, 21.142], [-8.048, 11.088, 21.086], [1.672, 4.096, 21.276], [-11.498, 11.753, 21.171], [-1.772, 4.795, 21.264]]}, "structure_relaxed_in_r2scan": {"lattice_angstrom": [[4.154, 4.154, 0.0], [-12.462, 12.462, 0.0], [4.763, -3.845, 38.111]], "species": ["Ni", "Ni", "Ni", "Ni", "Ni", "Si", "Si", "Ni", "Si", "Si", "Si", "Si", "Ni", "Ni", "Ni", "Ni", "Ni", "Ni", "Ni", "Ni", "Ni", "Ni", "Ni", "Ni", "Si", "Si", "Si", "Si", "Si", "Si", "Ni", "Ni", "Ni", "Ni", "Ni", "Ni", "Ni", "Ni", "As", "As", "As", "As", "As", "As", "In", "In", "In", "In", "In", "In", "As", "As", "As", "As", "As", "As", "Ga", "Ga", "Ga", "Ga", "Ga", "Ga", "As", "As", "As", "As", "As", "As", "In", "In", "In", "In", "In", "In", "As", "As", "As", "As", "As", "As", "Ga", "Ga", "Ga", "Ga", "Ga", "Ga", "As", "As", "As", "As", "As", "As", "In", "In", "In", "In", "In", "In", "As", "As", "As", "As", "As", "As", "Ga", "Ga", "Ga", "Ga", "Ga", "Ga", "As", "As", "As", "As", "As", "As", "In", "In", "In", "In", "In", "In", "As", "As", "As", "As", "As", "Ga", "Ga", "Ga", "Ga", "As", "Ga", "Ga", "Ni", "Ni", "Ni", "Ni", "Ni", "Ni", "Ni", "Ni", "Ni", "Ni", "Ni", "Ni", "Si", "Si", "Ni", "Si", "Ni", "Si", "Si", "Si", "Ni", "Ni", "Ni", "Ni", "Ni", "Ni", "Ni", "Ni", "Ni", "Ni", "Ni", "Ni", "Ni", "Ni", "Ni", "Ni", "Ni", "Ni", "Ni", "Ni", "Ni", "Ni", "Si", "Si", "Si", "Si", "Si", "Si", "Ni", "Ni", "Ni", "Ni", "Ni", "Ni", "Ni", "Ni", "Ni", "Ni", "Ni", "Ni", "Ni", "Ni", "Ni", "Ni", "Ni", "Ni", "Si", "Si", "Si", "Si", "Si", "Si", "Ni", "Ni", "Ni", "Ni", "Ni", "Ni", "Ni", "Ni", "Ni", "Ni", "Ni", "Ni", "Ni", "Ni", "Ni", "Ni", "Ni", "Ni", "Si", "Si", "Si", "Si", "Si", "Si", "Ni", "Ni", "Ni", "Ni", "Ni", "Ni", "Ni", "Ni", "Ni", "Ni", "Ni", "Ni"], "cartesian_positions_angstrom": [[-8.116, 10.218, -15.806], [-7.438, 15.112, -15.847], [-4.614, 9.542, -15.745], [-1.879, 4.013, -15.801], [1.549, 3.287, -15.803], [-11.304, 13.357, -15.795], [-7.762, 12.646, -15.764], [-1.184, 8.826, -15.71], [1.899, 5.728, -15.78], [-1.513, 6.419, -15.738], [-4.95, 7.109, -15.679], [-4.26, 11.946, -15.677], [-9.342, 14.071, -14.732], [-3.414, 5.61, -14.539], [-0.398, 2.382, -14.606], [-6.203, 11.14, -14.493], [-5.905, 13.486, -14.526], [0.06, 4.841, -14.503], [-2.654, 10.459, -14.472], [0.385, 7.277, -14.521], [-9.714, 11.715, -14.384], [3.386, 4.085, -14.404], [-6.419, 8.686, -14.3], [-3.126, 8.055, -14.267], [-8.111, 10.237, -13.583], [-7.485, 14.97, -13.589], [-4.588, 9.769, -13.484], [-1.886, 3.967, -13.515], [1.429, 3.225, -13.473], [-1.076, 8.755, -13.388], [-11.278, 13.374, -13.355], [-4.289, 12.093, -13.118], [-1.443, 6.34, -13.208], [-7.808, 12.614, -13.141], [1.952, 5.879, -13.117], [-4.938, 6.857, -12.946], [-9.358, 14.686, -12.369], [-3.33, 5.017, -12.127], [0.163, 4.923, -12.061], [3.535, 4.568, -11.984], [-6.522, 8.222, -11.908], [-9.737, 12.409, -11.933], [-2.979, 7.527, -11.888], [-6.047, 12.392, -11.727], [-2.367, 2.829, -10.667], [-1.82, 9.914, -10.611], [-6.18, 14.54, -10.188], [-6.156, 10.269, -10.167], [2.05, 2.292, -10.117], [-2.161, 5.747, -9.902], [-0.215, 2.176, -8.83], [-3.949, 10.299, -8.784], [0.069, 6.244, -8.666], [-8.27, 14.58, -8.585], [-8.254, 10.381, -8.592], [-4.315, 6.183, -8.527], [-8.258, 8.222, -7.341], [-8.264, 12.478, -7.233], [-4.219, 4.11, -7.214], [-4.175, 8.325, -7.292], [-0.008, 0.113, -7.333], [0.018, 4.146, -7.317], [-6.171, 12.451, -5.93], [-10.389, 12.486, -5.945], [-2.131, 8.289, -5.886], [-6.232, 8.313, -5.92], [2.084, 4.158, -5.937], [-2.073, 4.152, -5.929], [-6.231, 10.385, -4.323], [-10.385, 10.385, -4.323], [-2.077, 6.231, -4.323], [-6.231, 6.231, -4.323], [2.077, 2.077, -4.323], [-2.077, 2.077, -4.323], [-4.154, 10.385, -2.726], [-8.308, 10.385, -2.726], [0.0, 6.231, -2.726], [-4.154, 6.231, -2.726], [-8.308, 14.54, -2.726], [0.0, 2.077, -2.726], [-8.308, 8.308, -1.363], [-8.308, 12.462, -1.363], [-4.154, 4.154, -1.363], [-4.154, 8.308, -1.363], [0.0, 0.0, -1.363], [0.0, 4.154, -1.363], [-6.231, 12.462, 0.0], [-10.385, 12.462, 0.0], [-2.077, 8.308, 0.0], [-6.231, 8.308, 0.0], [2.077, 4.154, 0.0], [-2.077, 4.154, 0.0], [-6.231, 10.385, 1.597], [-10.385, 10.385, 1.597], [-2.077, 6.231, 1.597], [-6.231, 6.231, 1.597], [2.077, 2.077, 1.597], [-2.077, 2.077, 1.597], [-4.154, 10.385, 3.195], [-8.308, 10.385, 3.195], [0.0, 6.231, 3.195], [-4.154, 6.231, 3.195], [-8.308, 14.54, 3.195], [0.0, 2.077, 3.195], [-8.308, 8.308, 4.557], [-8.308, 12.462, 4.557], [-4.154, 4.154, 4.557], [-4.154, 8.308, 4.557], [0.0, 0.0, 4.557], [0.0, 4.154, 4.557], [-6.208, 12.378, 5.963], [-10.337, 12.463, 5.996], [-2.095, 8.265, 5.874], [-6.241, 8.307, 5.931], [2.106, 4.27, 5.965], [-2.14, 4.121, 5.914], [1.131, 6.295, 7.517], [-2.608, 10.35, 7.428], [-2.254, 6.204, 7.574], [-10.075, 14.634, 7.503], [-10.123, 10.312, 7.545], [-5.785, 10.287, 7.645], [-8.066, 10.024, 9.283], [-7.924, 14.685, 9.318], [-1.186, 8.534, 9.461], [-1.568, 3.434, 9.524], [0.881, 2.91, 9.555], [-3.833, 9.018, 9.55], [0.097, 5.798, 10.148], [-3.315, 6.286, 10.068], [-6.09, 11.811, 10.204], [-6.699, 7.191, 10.181], [-9.574, 12.685, 10.261], [-0.653, 0.792, 10.337], [-8.271, 8.67, 11.201], [-11.547, 11.725, 11.299], [-7.567, 13.474, 11.338], [1.563, 4.118, 11.401], [-1.788, 4.805, 11.4], [-5.324, 5.563, 11.43], [-1.36, 7.274, 11.426], [-4.848, 7.955, 11.38], [-8.117, 11.07, 11.369], [-4.457, 10.4, 11.408], [-2.166, 2.411, 11.5], [1.322, 1.698, 11.474], [-6.402, 9.536, 12.554], [-3.694, 3.98, 12.636], [-6.088, 11.918, 12.611], [-9.925, 10.2, 12.601], [-3.324, 6.366, 12.623], [-9.267, 15.047, 12.635], [-0.279, 3.256, 12.703], [-2.96, 8.792, 12.643], [0.094, 5.687, 12.723], [-9.601, 12.634, 12.666], [-0.624, 0.813, 12.74], [-6.775, 7.166, 12.697], [-8.363, 8.695, 13.742], [-7.667, 13.481, 13.791], [-11.497, 11.721, 13.788], [1.623, 4.108, 13.866], [-5.25, 5.533, 13.862], [-8.018, 11.084, 13.799], [-1.816, 4.816, 13.874], [-1.439, 7.26, 13.872], [-4.834, 7.958, 13.833], [-4.537, 10.39, 13.83], [1.298, 1.685, 13.894], [-2.146, 2.383, 13.921], [-9.246, 15.04, 15.042], [-9.926, 10.197, 15.016], [-0.253, 3.274, 15.111], [-2.986, 8.823, 15.085], [-3.7, 3.968, 15.088], [-6.452, 9.497, 14.997], [-9.587, 12.618, 15.057], [-6.098, 11.926, 15.023], [-0.606, 0.85, 15.119], [-3.339, 6.392, 15.049], [0.094, 5.699, 15.097], [-6.787, 7.087, 15.048], [-7.684, 13.495, 16.241], [-8.364, 8.646, 16.223], [1.316, 1.723, 16.306], [-1.439, 7.253, 16.306], [-2.156, 2.41, 16.332], [-4.901, 7.96, 16.281], [-8.014, 11.065, 16.221], [-4.564, 10.386, 16.239], [-11.491, 11.761, 16.238], [-1.8, 4.83, 16.323], [1.666, 4.132, 16.311], [-5.235, 5.532, 16.288], [-9.586, 12.615, 17.467], [-6.124, 11.947, 17.449], [-0.588, 0.843, 17.523], [-3.341, 6.396, 17.512], [0.108, 5.681, 17.536], [-6.81, 7.095, 17.475], [-9.93, 10.197, 17.456], [-6.474, 9.51, 17.447], [-9.238, 15.04, 17.492], [-3.692, 3.966, 17.527], [-0.238, 3.272, 17.537], [-2.998, 8.818, 17.49], [-8.024, 11.038, 18.648], [-4.581, 10.344, 18.643], [-11.49, 11.747, 18.688], [-1.794, 4.843, 18.789], [1.669, 4.152, 18.777], [-5.252, 5.512, 18.712], [-8.383, 8.619, 18.703], [-4.904, 7.931, 18.742], [-7.692, 13.478, 18.696], [-2.136, 2.423, 18.753], [1.318, 1.72, 18.731], [-1.421, 7.257, 18.742], [-9.941, 10.196, 19.89], [-6.486, 9.482, 19.906], [-9.24, 15.05, 19.935], [-3.682, 3.977, 20.005], [-0.228, 3.287, 19.985], [-3.002, 8.806, 19.938], [-6.135, 11.923, 19.867], [-6.813, 7.071, 19.86], [-9.59, 12.62, 19.878], [0.124, 5.704, 19.938], [-0.582, 0.854, 19.944], [-3.346, 6.394, 19.892], [-8.411, 8.695, 21.184], [-4.901, 8.01, 21.213], [-7.681, 13.508, 21.142], [-2.11, 2.376, 21.179], [1.32, 1.71, 21.155], [-1.434, 7.252, 21.171], [-4.578, 10.43, 21.024], [-5.26, 5.543, 21.13], [-8.046, 11.096, 21.063], [1.68, 4.097, 21.265], [-11.49, 11.762, 21.131], [-1.768, 4.789, 21.276]]}}, {"contact_face": "(110)", "contact_strains_percent": [3.8, -2.1], "area_angstrom2": 103.5, "formula": "As47Ga24In25Ni100Si30", "electron_barrier_eV": 0.07, "hole_barrier_eV": 0.45, "interface_energy_J_per_m2": 1.54, "depth_of_the_deepest_atom_whose_bonding_differs_from_the_bulks_angstrom": 4.5, "k_mesh": [4, 2, 1], "largest_force_eV_per_angstrom": 0.06, "relaxation_settled": true, "thickest_mixed_layer_angstrom": 0.0, "contact_atoms": 130, "contact_atoms_over_3.6_angstrom_from_the_semiconductors": 80, "structure_from_the_learned_potential": {"lattice_angstrom": [[8.308, 0.0, 0.0], [0.0, 12.462, 0.0], [2.566, 2.82, 36.571]], "species": ["Ni", "Ni", "Ni", "Ni", "Ni", "Ni", "Ni", "Ni", "Ni", "Ni", "Ni", "Ni", "Ni", "Si", "Si", "Ni", "Si", "Si", "Si", "Si", "Ni", "Ni", "Ni", "Ni", "Ni", "Ni", "Ni", "Ni", "Ni", "Ni", "Ni", "Ni", "As", "Ni", "Ni", "As", "As", "Ga", "As", "In", "As", "In", "In", "In", "In", "As", "As", "As", "As", "As", "In", "In", "Ga", "Ga", "Ga", "Ga", "Ga", "Ga", "As", "As", "As", "As", "As", "As", "As", "In", "In", "In", "In", "In", "In", "As", "As", "As", "As", "As", "As", "Ga", "Ga", "Ga", "Ga", "Ga", "Ga", "As", "As", "As", "As", "As", "As", "In", "In", "In", "In", "In", "In", "As", "As", "As", "As", "As", "As", "Ga", "Ga", "Ga", "Ga", "Ga", "Ga", "As", "As", "As", "As", "As", "As", "In", "In", "In", "In", "In", "In", "As", "As", "As", "Ga", "Ga", "As", "Ga", "Ga", "As", "Ga", "As", "Ni", "Ni", "Ni", "Ni", "Ni", "Ni", "Ni", "Ni", "Ni", "Ni", "Ni", "Ni", "Ni", "Si", "Si", "Ni", "Ni", "Ni", "Ni", "Si", "Si", "Si", "Ni", "Si", "Ni", "Ni", "Ni", "Ni", "Ni", "Ni", "Ni", "Ni", "Ni", "Ni", "Ni", "Ni", "Ni", "Ni", "Ni", "Ni", "Ni", "Ni", "Si", "Si", "Si", "Si", "Si", "Si", "Ni", "Ni", "Ni", "Ni", "Ni", "Ni", "Ni", "Ni", "Ni", "Ni", "Ni", "Ni", "Ni", "Ni", "Ni", "Ni", "Ni", "Ni", "Si", "Si", "Si", "Si", "Si", "Si", "Ni", "Ni", "Ni", "Ni", "Ni", "Ni", "Ni", "Ni", "Ni", "Ni", "Ni", "Ni", "Ni", "Ni", "Ni", "Ni", "Ni", "Ni", "Si", "Si", "Si", "Si", "Si", "Si"], "cartesian_positions_angstrom": [[6.314, 2.585, -15.532], [6.309, 8.883, -15.445], [3.364, 11.053, -15.507], [3.309, 4.904, -15.508], [0.609, 0.569, -15.506], [2.12, 8.903, -15.462], [2.156, 2.644, -15.483], [4.852, 6.926, -15.474], [0.691, 6.735, -15.511], [4.777, 0.684, -15.446], [7.506, 10.999, -15.394], [7.528, 4.718, -15.342], [4.294, 2.999, -14.383], [2.691, 0.543, -14.386], [2.799, 6.965, -14.379], [4.248, 9.141, -14.326], [5.409, 4.994, -14.295], [5.364, 11.193, -14.236], [8.45, 2.498, -14.246], [8.444, 8.728, -14.247], [1.305, 10.873, -14.257], [1.299, 4.536, -14.14], [6.928, 6.861, -14.113], [6.816, 0.595, -14.095], [6.484, 9.196, -12.992], [6.449, 2.876, -13.116], [3.36, 11.159, -12.975], [0.755, 0.603, -13.019], [2.372, 2.443, -13.008], [2.169, 8.92, -12.921], [4.784, 7.129, -12.976], [0.891, 6.788, -13.052], [7.744, 11.18, -12.934], [3.448, 5.059, -13.067], [4.539, 0.956, -12.951], [7.637, 4.922, -12.855], [4.443, 3.207, -11.99], [4.409, 9.284, -11.913], [2.61, 0.478, -11.612], [6.95, 7.279, -11.258], [2.799, 6.98, -11.692], [6.624, 1.165, -11.104], [1.553, 4.245, -11.377], [2.078, 10.272, -10.544], [6.154, 10.859, -10.271], [4.059, 10.375, -8.671], [7.999, 2.005, -8.767], [4.566, 2.103, -8.637], [7.948, 6.332, -8.744], [8.325, 10.375, -8.82], [2.163, 2.111, -9.453], [2.167, 6.128, -9.179], [-0.016, -0.028, -7.334], [8.181, 4.127, -7.358], [8.279, 8.356, -7.313], [4.164, 12.498, -7.29], [4.238, 4.148, -7.234], [4.208, 8.266, -7.288], [4.634, 6.195, -8.607], [6.241, -0.032, -5.923], [6.253, 4.149, -5.845], [6.252, 8.34, -5.893], [2.063, 12.467, -5.95], [2.037, 4.155, -5.998], [2.077, 8.31, -5.957], [6.231, 10.385, -4.323], [6.231, 2.077, -4.323], [6.231, 6.231, -4.323], [2.077, 10.385, -4.323], [2.077, 2.077, -4.323], [2.077, 6.231, -4.323], [0.0, 10.385, -2.726], [8.308, 2.077, -2.726], [8.308, 6.231, -2.726], [4.154, 10.385, -2.726], [4.154, 2.077, -2.726], [4.154, 6.231, -2.726], [0.0, 0.0, -1.363], [8.308, 4.154, -1.363], [8.308, 8.308, -1.363], [4.154, 12.462, -1.363], [4.154, 4.154, -1.363], [4.154, 8.308, -1.363], [6.231, 0.0, 0.0], [6.231, 4.154, 0.0], [6.231, 8.308, 0.0], [2.077, 12.462, 0.0], [2.077, 4.154, 0.0], [2.077, 8.308, 0.0], [6.231, 10.385, 1.597], [6.231, 2.077, 1.597], [6.231, 6.231, 1.597], [2.077, 10.385, 1.597], [2.077, 2.077, 1.597], [2.077, 6.231, 1.597], [0.0, 10.385, 3.195], [8.308, 2.077, 3.195], [8.308, 6.231, 3.195], [4.154, 10.385, 3.195], [4.154, 2.077, 3.195], [4.154, 6.231, 3.195], [0.0, 0.0, 4.557], [8.308, 4.154, 4.557], [8.308, 8.308, 4.557], [4.154, 12.462, 4.557], [4.154, 4.154, 4.557], [4.154, 8.308, 4.557], [6.183, 0.09, 5.932], [6.268, 4.128, 5.934], [6.231, 8.232, 5.936], [2.029, 12.553, 5.957], [2.137, 4.126, 5.994], [2.094, 8.272, 5.927], [5.972, 10.408, 7.358], [1.786, 10.404, 7.413], [2.765, 6.222, 7.505], [5.79, 6.162, 7.556], [6.602, 2.112, 7.626], [2.488, 2.092, 7.701], [3.761, 10.921, 9.228], [0.875, 6.784, 9.321], [7.96, 11.023, 9.246], [7.934, 1.277, 9.862], [5.581, 9.376, 9.888], [5.32, 3.426, 9.916], [3.763, 1.144, 9.998], [6.848, 5.834, 10.01], [1.286, 3.424, 10.054], [1.141, 9.221, 10.101], [3.918, 7.269, 10.19], [3.353, 9.501, 11.149], [0.631, 5.377, 11.184], [7.346, 3.477, 11.242], [5.92, 1.474, 11.288], [7.371, 9.804, 11.284], [3.324, 3.398, 11.297], [1.707, 1.433, 11.305], [4.548, 11.687, 11.296], [0.448, 11.847, 11.291], [4.694, 5.428, 11.334], [1.881, 7.42, 11.396], [5.998, 7.66, 11.404], [1.202, 9.698, 12.496], [2.509, 11.75, 12.478], [8.088, 7.649, 12.529], [3.848, 1.288, 12.539], [6.803, 5.596, 12.532], [1.166, 3.442, 12.566], [6.663, 11.831, 12.553], [2.622, 5.438, 12.559], [7.999, 1.375, 12.568], [5.346, 9.737, 12.586], [3.929, 7.517, 12.644], [5.347, 3.43, 12.637], [3.272, 9.692, 13.686], [0.544, 5.548, 13.713], [7.413, 9.672, 13.726], [7.395, 3.475, 13.762], [0.464, 11.754, 13.73], [5.948, 1.395, 13.771], [3.257, 3.408, 13.774], [4.609, 11.758, 13.754], [1.81, 1.37, 13.776], [4.702, 5.468, 13.779], [1.848, 7.655, 13.811], [6.012, 7.595, 13.816], [8.051, 1.358, 14.981], [8.087, 7.584, 15.002], [5.321, 3.433, 15.031], [2.538, 11.746, 14.964], [5.331, 9.692, 14.976], [2.596, 5.544, 14.964], [6.698, 11.755, 14.968], [6.749, 5.526, 14.979], [3.9, 1.357, 14.989], [1.177, 9.684, 14.967], [3.939, 7.605, 15.019], [1.168, 3.446, 14.981], [7.41, 9.68, 16.188], [7.398, 3.43, 16.217], [4.617, 11.75, 16.204], [1.847, 7.578, 16.253], [4.652, 5.529, 16.21], [1.83, 1.362, 16.219], [0.467, 11.752, 16.195], [0.506, 5.489, 16.172], [5.992, 1.353, 16.211], [3.245, 9.654, 16.169], [6.007, 7.624, 16.232], [3.226, 3.455, 16.209], [6.711, 11.743, 17.43], [6.741, 5.538, 17.409], [3.909, 1.372, 17.431], [1.178, 9.684, 17.41], [3.92, 7.593, 17.458], [1.152, 3.43, 17.433], [5.33, 9.684, 17.41], [5.316, 3.443, 17.424], [2.551, 11.756, 17.421], [8.095, 7.602, 17.442], [2.575, 5.525, 17.426], [8.079, 1.36, 17.439], [6.011, 7.603, 18.651], [6.009, 1.373, 18.633], [3.246, 9.706, 18.624], [0.522, 5.539, 18.621], [3.214, 3.459, 18.64], [0.498, 11.745, 18.666], [7.437, 9.652, 18.645], [7.398, 3.46, 18.666], [4.631, 11.784, 18.644], [1.841, 7.652, 18.731], [4.663, 5.511, 18.636], [1.835, 1.375, 18.689], [5.338, 9.727, 19.799], [5.289, 3.428, 19.822], [2.594, 11.769, 19.902], [8.052, 7.56, 19.933], [2.614, 5.553, 19.876], [8.051, 1.348, 19.911], [3.905, 7.558, 19.88], [3.895, 1.359, 19.867], [1.186, 9.682, 19.904], [6.744, 5.529, 19.82], [1.134, 3.413, 19.886], [6.737, 11.766, 19.84]]}, "structure_relaxed_in_r2scan": {"lattice_angstrom": [[8.308, 0.0, 0.0], [0.0, 12.462, 0.0], [2.558, 2.805, 36.577]], "species": ["Ni", "Ni", "Ni", "Ni", "Ni", "Ni", "Ni", "Ni", "Ni", "Ni", "Ni", "Ni", "Ni", "Si", "Si", "Ni", "Si", "Si", "Si", "Si", "Ni", "Ni", "Ni", "Ni", "Ni", "Ni", "Ni", "Ni", "Ni", "Ni", "Ni", "Ni", "As", "Ni", "Ni", "As", "As", "Ga", "As", "In", "As", "In", "In", "In", "In", "As", "As", "As", "As", "As", "In", "In", "Ga", "Ga", "Ga", "Ga", "Ga", "Ga", "As", "As", "As", "As", "As", "As", "As", "In", "In", "In", "In", "In", "In", "As", "As", "As", "As", "As", "As", "Ga", "Ga", "Ga", "Ga", "Ga", "Ga", "As", "As", "As", "As", "As", "As", "In", "In", "In", "In", "In", "In", "As", "As", "As", "As", "As", "As", "Ga", "Ga", "Ga", "Ga", "Ga", "Ga", "As", "As", "As", "As", "As", "As", "In", "In", "In", "In", "In", "In", "As", "As", "As", "Ga", "Ga", "As", "Ga", "Ga", "As", "Ga", "As", "Ni", "Ni", "Ni", "Ni", "Ni", "Ni", "Ni", "Ni", "Ni", "Ni", "Ni", "Ni", "Ni", "Si", "Si", "Ni", "Ni", "Ni", "Ni", "Si", "Si", "Si", "Ni", "Si", "Ni", "Ni", "Ni", "Ni", "Ni", "Ni", "Ni", "Ni", "Ni", "Ni", "Ni", "Ni", "Ni", "Ni", "Ni", "Ni", "Ni", "Ni", "Si", "Si", "Si", "Si", "Si", "Si", "Ni", "Ni", "Ni", "Ni", "Ni", "Ni", "Ni", "Ni", "Ni", "Ni", "Ni", "Ni", "Ni", "Ni", "Ni", "Ni", "Ni", "Ni", "Si", "Si", "Si", "Si", "Si", "Si", "Ni", "Ni", "Ni", "Ni", "Ni", "Ni", "Ni", "Ni", "Ni", "Ni", "Ni", "Ni", "Ni", "Ni", "Ni", "Ni", "Ni", "Ni", "Si", "Si", "Si", "Si", "Si", "Si"], "cartesian_positions_angstrom": [[6.335, 2.594, -15.527], [6.313, 8.912, -15.437], [3.381, 11.064, -15.516], [3.31, 4.923, -15.502], [0.616, 0.591, -15.523], [2.115, 8.916, -15.468], [2.16, 2.652, -15.472], [4.866, 6.937, -15.48], [0.691, 6.753, -15.523], [4.797, 0.7, -15.45], [7.523, 11.022, -15.396], [7.529, 4.737, -15.324], [4.299, 2.998, -14.403], [2.698, 0.561, -14.401], [2.802, 6.986, -14.383], [4.234, 9.129, -14.339], [5.402, 4.999, -14.298], [5.368, 11.196, -14.257], [8.457, 2.512, -14.259], [8.427, 8.746, -14.27], [1.325, 10.906, -14.29], [1.304, 4.555, -14.137], [6.922, 6.877, -14.107], [6.832, 0.594, -14.093], [6.47, 9.222, -12.993], [6.453, 2.873, -13.13], [3.365, 11.15, -13.012], [0.774, 0.62, -13.035], [2.388, 2.459, -12.986], [2.119, 8.98, -12.925], [4.785, 7.12, -12.98], [0.881, 6.83, -13.071], [7.786, 11.179, -12.949], [3.436, 5.06, -13.072], [4.556, 0.95, -12.981], [7.654, 4.949, -12.853], [4.463, 3.217, -11.992], [4.388, 9.289, -11.936], [2.651, 0.468, -11.623], [6.782, 7.21, -11.194], [2.784, 7.016, -11.695], [6.6, 1.096, -11.132], [1.566, 4.258, -11.358], [2.03, 10.26, -10.547], [6.148, 10.825, -10.246], [4.044, 10.344, -8.673], [7.978, 2.011, -8.765], [4.577, 2.087, -8.676], [7.953, 6.318, -8.717], [8.316, 10.359, -8.765], [2.146, 2.077, -9.479], [2.172, 6.139, -9.216], [-0.026, -0.021, -7.329], [8.205, 4.126, -7.355], [8.284, 8.336, -7.29], [4.151, 12.486, -7.312], [4.25, 4.145, -7.269], [4.206, 8.249, -7.289], [4.652, 6.203, -8.638], [6.224, -0.028, -5.92], [6.258, 4.146, -5.853], [6.246, 8.338, -5.886], [2.058, 12.468, -5.945], [2.06, 4.152, -5.992], [2.083, 8.303, -5.942], [6.231, 10.385, -4.323], [6.231, 2.077, -4.323], [6.231, 6.231, -4.323], [2.077, 10.385, -4.323], [2.077, 2.077, -4.323], [2.077, 6.231, -4.323], [0.0, 10.385, -2.726], [8.308, 2.077, -2.726], [8.308, 6.231, -2.726], [4.154, 10.385, -2.726], [4.154, 2.077, -2.726], [4.154, 6.231, -2.726], [0.0, 0.0, -1.363], [8.308, 4.154, -1.363], [8.308, 8.308, -1.363], [4.154, 12.462, -1.363], [4.154, 4.154, -1.363], [4.154, 8.308, -1.363], [6.231, 0.0, 0.0], [6.231, 4.154, 0.0], [6.231, 8.308, 0.0], [2.077, 12.462, 0.0], [2.077, 4.154, 0.0], [2.077, 8.308, 0.0], [6.231, 10.385, 1.597], [6.231, 2.077, 1.597], [6.231, 6.231, 1.597], [2.077, 10.385, 1.597], [2.077, 2.077, 1.597], [2.077, 6.231, 1.597], [0.0, 10.385, 3.195], [8.308, 2.077, 3.195], [8.308, 6.231, 3.195], [4.154, 10.385, 3.195], [4.154, 2.077, 3.195], [4.154, 6.231, 3.195], [0.0, 0.0, 4.557], [8.308, 4.154, 4.557], [8.308, 8.308, 4.557], [4.154, 12.462, 4.557], [4.154, 4.154, 4.557], [4.154, 8.308, 4.557], [6.188, 0.104, 5.912], [6.268, 4.13, 5.915], [6.229, 8.222, 5.941], [2.034, 12.568, 5.933], [2.129, 4.123, 5.974], [2.09, 8.265, 5.932], [6.013, 10.423, 7.337], [1.816, 10.426, 7.406], [2.757, 6.209, 7.519], [5.745, 6.143, 7.574], [6.647, 2.118, 7.624], [2.532, 2.098, 7.701], [3.809, 10.895, 9.222], [0.862, 6.767, 9.33], [7.974, 11.017, 9.235], [7.962, 1.302, 9.858], [5.59, 9.326, 9.886], [5.334, 3.422, 9.931], [3.786, 1.17, 9.991], [6.839, 5.803, 10.014], [1.29, 3.408, 10.054], [1.13, 9.215, 10.11], [3.913, 7.249, 10.247], [3.334, 9.5, 11.14], [0.635, 5.357, 11.197], [7.339, 3.478, 11.257], [5.953, 1.443, 11.308], [7.37, 9.804, 11.287], [3.322, 3.398, 11.309], [1.745, 1.416, 11.317], [4.526, 11.697, 11.295], [0.409, 11.859, 11.31], [4.714, 5.394, 11.359], [1.854, 7.424, 11.426], [6.024, 7.623, 11.412], [1.195, 9.706, 12.49], [2.492, 11.757, 12.501], [8.092, 7.646, 12.588], [3.862, 1.309, 12.537], [6.813, 5.583, 12.543], [1.162, 3.424, 12.576], [6.649, 11.81, 12.572], [2.62, 5.44, 12.558], [8.003, 1.372, 12.585], [5.345, 9.74, 12.596], [3.932, 7.53, 12.647], [5.351, 3.398, 12.655], [3.273, 9.702, 13.677], [0.557, 5.549, 13.717], [7.412, 9.664, 13.728], [7.401, 3.472, 13.767], [0.459, 11.747, 13.745], [5.953, 1.385, 13.788], [3.256, 3.425, 13.77], [4.588, 11.77, 13.753], [1.812, 1.36, 13.782], [4.694, 5.477, 13.784], [1.862, 7.661, 13.831], [6.01, 7.6, 13.813], [8.055, 1.358, 14.991], [8.089, 7.583, 15.01], [5.325, 3.444, 15.03], [2.534, 11.744, 14.975], [5.328, 9.7, 14.973], [2.596, 5.541, 14.973], [6.688, 11.754, 14.972], [6.749, 5.521, 14.979], [3.899, 1.363, 14.989], [1.176, 9.685, 14.965], [3.937, 7.603, 15.041], [1.17, 3.438, 14.991], [7.408, 9.683, 16.186], [7.398, 3.431, 16.221], [4.616, 11.75, 16.206], [1.841, 7.573, 16.27], [4.656, 5.532, 16.215], [1.836, 1.36, 16.227], [0.463, 11.753, 16.202], [0.503, 5.488, 16.174], [5.994, 1.353, 16.22], [3.241, 9.653, 16.163], [6.008, 7.625, 16.231], [3.232, 3.455, 16.206], [6.71, 11.74, 17.433], [6.744, 5.536, 17.411], [3.913, 1.378, 17.43], [1.177, 9.685, 17.413], [3.919, 7.597, 17.466], [1.157, 3.433, 17.437], [5.323, 9.684, 17.409], [5.317, 3.44, 17.43], [2.547, 11.756, 17.418], [8.091, 7.599, 17.452], [2.574, 5.521, 17.418], [8.08, 1.362, 17.431], [6.012, 7.606, 18.656], [6.016, 1.374, 18.637], [3.246, 9.71, 18.622], [0.525, 5.544, 18.628], [3.219, 3.462, 18.635], [0.492, 11.748, 18.674], [7.435, 9.65, 18.645], [7.404, 3.461, 18.67], [4.628, 11.79, 18.645], [1.842, 7.658, 18.75], [4.667, 5.514, 18.644], [1.84, 1.375, 18.692], [5.339, 9.728, 19.807], [5.295, 3.43, 19.83], [2.587, 11.769, 19.901], [8.05, 7.56, 19.947], [2.616, 5.559, 19.875], [8.06, 1.354, 19.91], [3.909, 7.553, 19.874], [3.901, 1.357, 19.842], [1.178, 9.689, 19.892], [6.741, 5.533, 19.807], [1.136, 3.414, 19.876], [6.727, 11.766, 19.825]]}}], "notes_on_the_results": {"notes": ["at electron barriers under 0.17 eV the Fermi level is inside r²SCAN's own conduction band, whose electrons may hold the barrier up", "the search could add or remove atoms at the chemical potentials given, as if from a reservoir, and the interface energy includes what that gained; had the two crystals been their only source, with pure elements left over or the alloy's proportions shifted, the same cells would give 1.48 J/m², or less if those elements reacted in turn", "along (001) this ordered alloy is a stack of pure planes, and the search tried only three of each face's four endings, so which parent compound's layer meets the contact, and a surplus of up to a plane, may come from that limit or from only a slight preference", "the calculated gap is 0.2 to 0.4 eV narrower than the measured one"]}, "run_times": ["structure search with the learned potential PET-MAD, 5 runs (191 to 242 atoms): 1,179 to 1,490 s each on 16 vCPUs (AMD EPYC).", "r²SCAN relaxation in our DFT code, 3 runs (226 to 242 atoms): 264 to 286 s each on 60 vCPUs (AMD EPYC, Intel Xeon).", "r²SCAN single point in our DFT code (234 atoms): 1,659 s on 60 vCPUs (Intel Xeon).", "r²SCAN single point in our DFT code, 2 runs (226 to 242 atoms): 255 to 269 s each on 60 vCPUs (Intel Xeon)."]}